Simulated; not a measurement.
{"material": "amorphous Ti₇₀B₃₀", "nominal_atomic_percent": {"B": 30.0, "Ti": 70.0}, "how_its_cells_were_made": "The learned potential PET-MAD-S 1.6 cooled 6 melts of about 100 atoms (starting temperature 2700 to 3000 K) at 74 to 81 K/ps, with its pressure corrected to DFT's, to 45% of their starting temperature, and then to 300 K in a few ps. VASP, in r²SCAN at one k-point, without spin, then relaxed each glass's atoms and volume at 0 K. So fast a quench leaves more disorder than a real glass has, and the composition may really crystallise or unmix.", "cell": "Number 6 of 6. One cell's values scatter about the glass's.", "atoms_in_the_cell": {"B": 30, "Ti": 70}, "structure": {"method": "A learned potential's quench, relaxed in r²SCAN by VASP.", "cubic_cell_side_angstrom": 11.085, "positions_angstrom": {"B": [[5.71, 5.96, 3.89], [6.36, 8.85, 7.61], [1.1, 8.96, 0.6], [6.01, 9.48, 1.34], [1.48, 7.28, 4.78], [8.71, 8.09, 0.42], [5.7, 2.75, 3.89], [3.28, 9.26, 9.35], [6.65, 6.08, 9.6], [6.39, 2.0, 2.44], [1.81, 9.78, 10.31], [3.16, 4.53, 3.11], [4.07, 2.47, 10.84], [0.2, 2.77, 4.43], [3.03, 5.6, 9.49], [0.42, 4.85, 0.99], [3.63, 6.5, 10.92], [6.02, 10.05, 2.94], [2.79, 1.94, 0.8], [3.1, 10.5, 2.74], [7.59, 9.43, 0.49], [6.63, 6.6, 2.58], [4.17, 3.02, 6.98], [8.02, 4.92, 6.39], [1.51, 2.5, 5.5], [8.38, 0.09, 6.03], [9.9, 4.5, 0.39], [4.85, 4.45, 3.64], [3.09, 1.18, 2.48], [2.45, 3.52, 6.69]], "Ti": [[6.98, 4.27, 2.82], [10.58, 1.09, 5.78], [1.24, 9.07, 2.94], [3.59, 2.97, 4.77], [8.42, 2.3, 7.09], [4.71, 0.37, 1.15], [9.59, 10.14, 4.15], [10.48, 4.41, 2.85], [0.47, 9.16, 5.7], [7.75, 1.52, 4.33], [8.99, 6.36, 10.09], [6.54, 9.93, 5.15], [2.75, 1.24, 6.93], [7.46, 4.6, 0.08], [4.94, 4.67, 10.4], [5.69, 1.53, 6.12], [0.44, 2.68, 0.25], [9.26, 3.8, 5.01], [6.07, 4.35, 5.56], [7.84, 6.47, 4.59], [1.71, 0.49, 4.23], [6.49, 2.22, 0.03], [0.43, 4.89, 9.81], [8.78, 2.56, 1.36], [4.95, 8.16, 3.12], [3.18, 9.21, 4.99], [10.59, 7.5, 8.17], [0.26, 0.75, 9.75], [4.56, 5.85, 1.82], [7.43, 6.76, 7.56], [5.36, 7.5, 5.96], [10.33, 6.43, 5.98], [1.5, 10.01, 8.02], [5.12, 1.79, 8.75], [6.71, 4.14, 8.35], [1.78, 7.48, 9.96], [10.39, 1.29, 2.91], [2.77, 3.28, 8.99], [10.49, 7.35, 3.69], [7.54, 0.16, 1.98], [0.34, 2.9, 7.58], [9.75, 10.91, 7.94], [1.25, 4.78, 4.94], [9.23, 2.9, 9.72], [9.5, 4.83, 7.93], [4.81, 7.47, 9.07], [1.53, 0.06, 1.17], [3.58, 6.12, 4.71], [3.51, 8.86, 0.62], [8.39, 0.3, 10.39], [9.88, 9.91, 1.32], [7.78, 8.57, 2.65], [3.13, 0.47, 9.91], [10.62, 9.23, 10.0], [6.4, 7.4, 0.34], [1.75, 6.26, 2.56], [4.15, 5.25, 7.4], [8.69, 6.1, 1.79], [4.44, 10.09, 7.43], [7.08, 11.07, 7.9], [5.68, 10.04, 10.14], [1.46, 5.49, 7.63], [1.64, 2.9, 2.67], [10.83, 7.17, 0.92], [8.69, 8.81, 6.41], [7.91, 8.78, 9.35], [2.57, 4.46, 0.47], [2.63, 7.65, 7.0], [4.49, 3.04, 1.92], [4.83, 0.61, 3.85]]}}, "density": {"method": "The volume that VASP's r²SCAN gave after the learned potential's quench.", "known_error": "Against 31 measured amorphous metals it was 3% high on average, and its root-mean-square error in a change was 9%.", "g_per_cm3": 4.48}, "resistivity": {"method": "Calculated by the Kubo–Greenwood formula, in r²SCAN without spin, by our plane-wave PAW DFT code, at 500 eV on a shifted 3×3×3 mesh. The formula's delta function is broadened to a half-width of 0.1 eV at 1/e of its height. The conductivity is averaged over the axes. The structure is VASP's relaxed one, with no thermal motion, so the temperature enters only by the Fermi function. Spin–orbit coupling, localisation beyond the cell, and a real sample's impurities, voids and surfaces are left out.", "known_error": "It narrowly missed our bar on 93 measured amorphous metals with under 40% of Mn, Fe and Co. It was about 10% low on average, and the root-mean-square error of the logarithm was 26% (32% among films), against 53% for one constant. By a split made afterwards, the 71 that are based on transition metals give 21% against 28%, with 83% of clearly different pairs in the right order, where our bar is 85%. All ten that measure over 300 µΩ cm came out at 0.4 to 0.7 of that. Only one of the 93 held nitrogen, and none was a boride or phosphide of an early transition metal.", "cautions": ["Some of these results are doubtful; see the notes after them."], "at_300_k_microohm_cm": 215.0, "at_other_broadenings_microohm_cm": {"0.05 eV": 218.0, "0.2 eV": 210.0, "0.4 eV": 199.0}, "notes_on_the_results": {"cautions": ["In this cell, the program found no broadening at which the conductivity is level at 300 K.", "The ten checked alloys that were calculated at over 200 µΩ cm came out at 0.5 to 1.4 of their measured values, and mostly too low."]}}, "density_of_states": {"method": "Our sums over the same levels, in r²SCAN without spin, by our plane-wave PAW DFT code, each broadened by exp(−x²/s²) with s = 0.15 eV, and counting both spins.", "known_error": "It wasn't checked against measurements. A measured Sommerfeld coefficient is larger than the bare one, by the electrons' coupling to vibrations and spins.", "at_the_fermi_level_per_ev_and_atom": 0.83}, "run_times": ["r²SCAN ground state and Kubo–Greenwood sums in our DFT code (100 atoms): 178 s on 16 vCPUs (AMD EPYC)."]}